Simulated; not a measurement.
{"material": "amorphous In₄₇Ga₃₀Sn₂₃ oxide", "nominal_atomic_percent": {"Ga": 11.47, "In": 17.97, "O": 61.76, "Sn": 8.8}, "how_its_cells_were_made": "The learned potential PET-MAD-S 1.6 cooled 6 melts of about 102 atoms (starting temperature 3400 to 3800 K) at 74 to 83 K/ps, with its pressure corrected to DFT's, to 45% of their starting temperature, and then to 300 K in a few ps. VASP, in r²SCAN+rVV10 without spin, then relaxed each glass's atoms and volume at 0 K. Springs kept the hot anions from pairing. So fast a quench leaves more disorder than a real glass has, and the composition may really crystallise or unmix.", "cell": "Number 1 of 6. One cell's values scatter about the glass's.", "atoms_in_the_cell": {"Ga": 12, "In": 18, "O": 63, "Sn": 9}, "structure": {"method": "A learned potential's quench, last relaxed in r²SCAN+rVV10 by our DFT code.", "cubic_cell_side_angstrom": 10.812, "positions_angstrom": {"Ga": [[8.1, 5.37, 8.39], [5.56, 4.98, 5.28], [10.8, 3.79, 7.75], [5.5, 3.65, 8.19], [4.25, 5.37, 2.3], [7.69, 4.01, 3.28], [10.8, 10.62, 2.37], [0.04, 6.73, 8.71], [2.64, 5.37, 7.77], [7.84, 6.89, 5.29], [7.46, 0.77, 9.27], [5.71, 8.1, 3.1]], "In": [[4.64, 9.9, 0.08], [6.69, 6.39, 0.4], [3.05, 6.98, 10.7], [10.59, 8.63, 5.12], [0.66, 5.52, 5.05], [2.58, 0.15, 5.05], [0.14, 9.1, 10.74], [2.24, 9.22, 8.1], [5.08, 10.67, 7.16], [7.67, 9.81, 1.2], [10.63, 1.49, 10.33], [3.25, 3.25, 5.23], [7.09, 2.28, 6.19], [9.58, 6.8, 2.35], [0.53, 3.7, 2.25], [8.17, 8.58, 8.11], [2.55, 1.19, 1.96], [3.47, 7.42, 5.61]], "O": [[5.77, 6.46, 2.3], [0.5, 9.27, 6.92], [3.74, 10.6, 8.94], [7.23, 3.99, 7.5], [10.2, 2.11, 8.26], [10.19, 3.98, 6.03], [9.55, 6.95, 4.49], [10.27, 3.32, 0.53], [9.71, 7.97, 9.41], [9.91, 5.06, 8.86], [8.17, 7.77, 1.19], [6.12, 8.93, 7.64], [9.38, 3.27, 3.39], [4.58, 5.26, 8.4], [9.71, 9.98, 3.75], [1.88, 3.49, 7.64], [9.58, 10.46, 0.85], [3.78, 1.52, 3.83], [6.23, 0.34, 5.46], [0.34, 5.59, 2.92], [0.48, 1.55, 2.94], [6.76, 3.03, 1.79], [3.42, 1.39, 6.62], [2.2, 5.31, 9.71], [8.27, 5.13, 1.79], [2.93, 8.91, 0.88], [4.9, 7.73, 10.14], [3.43, 9.52, 6.25], [1.37, 3.51, 4.39], [6.6, 2.78, 4.25], [8.85, 9.45, 6.21], [2.57, 3.35, 1.69], [0.9, 6.14, 7.22], [2.75, 6.39, 1.91], [4.58, 4.97, 0.52], [4.53, 1.0, 1.27], [8.41, 1.77, 10.42], [1.87, 2.29, 10.17], [7.12, 6.87, 9.11], [5.74, 9.32, 1.79], [8.44, 6.73, 7.0], [4.26, 2.73, 9.24], [1.1, 0.17, 0.76], [0.32, 8.31, 1.9], [1.07, 0.2, 8.67], [1.83, 10.15, 3.28], [7.25, 5.28, 4.59], [7.26, 4.61, 10.06], [4.44, 4.5, 3.86], [3.31, 7.38, 7.77], [0.73, 0.97, 5.78], [5.51, 6.67, 6.09], [7.34, 0.35, 2.9], [8.88, 10.56, 8.61], [7.1, 8.39, 4.32], [6.33, 1.47, 8.01], [4.01, 8.2, 3.77], [2.88, 5.36, 5.86], [1.53, 7.58, 4.57], [8.92, 1.26, 5.7], [1.41, 7.89, 9.59], [5.07, 3.5, 6.32], [6.63, 10.29, 10.24]], "Sn": [[2.62, 1.63, 8.45], [5.72, 1.58, 2.85], [5.32, 7.16, 8.19], [2.25, 8.21, 2.67], [7.88, 10.32, 4.68], [10.47, 2.37, 4.77], [3.17, 3.77, 10.61], [10.27, 0.27, 7.25], [8.27, 3.51, 0.51]]}}, "density": {"method": "The volume that VASP's r²SCAN+rVV10 gave after the learned potential's quench.", "known_error": "It was 4% from the measured density (root mean square) in 45 oxide glasses and dense films.", "g_per_cm3": 6.54}, "thermal_conductivity": {"method": "Calculated by the harmonic theory of Allen and Feldman, in r²SCAN+rVV10 without spin, by our plane-wave PAW DFT code. That relaxed the cell's atoms again at its volume, to 0.003 eV/Å, and found its force constants by perturbation theory, at 500 eV and Γ. They were interpolated to 4×4×4 wavevectors, with the long-ranged forces of the Born charges. A mode's diffusivity sums its couplings to the others by the heat flux, and we gave that sum's delta function a Gaussian's standard deviation of 1 meV, which is four spacings of the lower half of the modes. The modes have Bose–Einstein statistics, and the structure is frozen at every temperature. Anharmonicity, the long free paths of sound waves, any electrons' heat and a film's interfaces are left out.", "known_error": "It usually reads low, and it failed its check on films. For about 55 bulk oxide glasses at room temperature, it gave a median 0.8 of the measured value, and 0.65 to 1.1 for eight in ten. About a quarter of those were measured as diffusivities, which we multiplied by our own heat capacities. For 19 oxide and nitride films the median was 0.8 too, but that range was 0.5 to 1.6, and it predicted the changes between one laboratory's films no better than assuming none. In–Zn and In–Ga–Zn oxides read 0.45 to 0.75, and no oxide of Hf or Zr could be checked. Other temperatures are nearly unchecked, and the cold values can be much lower still, as Si₃N₄'s was at 100 K.", "at_300_k_w_per_m_k": 0.84, "along_x_y_and_z_at_300_k_w_per_m_k": [0.832, 0.858, 0.83], "by_temperature_w_per_m_k": {"100 K": 0.46, "150 K": 0.613, "200 K": 0.718, "250 K": 0.79, "300 K": 0.84, "400 K": 0.901, "500 K": 0.934, "600 K": 0.953}}, "dielectric_response": {"method": "Perturbation theory in r²SCAN+rVV10 by our DFT code, on a shifted 2×2×2 mesh, with the ions' part from the harmonic modes at Γ. One soft mode can dominate that part in a cell.", "known_error": "These weren't themselves checked against measurements. In 356 oxide cells both constants were a median 2% above those of a method in VASP, whose static constant erred by about 25% against measured oxides. That one was 1.6 to 1.8 times too high for five of nine films with much La or Zr, and only 0.4 to 0.6 of the four highest measured constants, those of Nb₂O₅, SrTa₂O₆, LaLuO₃ and a bismuth borate.", "electronic_dielectric_constant": 4.24, "static_dielectric_constant": 14.3, "mean_born_charges_e": {"Ga": 3.02, "In": 3.34, "O": -2.1, "Sn": 4.02}}, "run_times": ["r²SCAN+rVV10 relaxation, perturbation theory with a field and Allen–Feldman sums in our DFT code (102 atoms): 712 s on 16 vCPUs (AMD EPYC)."]}